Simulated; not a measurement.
{"formula": "Ag6ZrF12", "space_group": "R-3", "property": "phonon spectrum", "method": {"name": "harmonic phonons by finite displacements in r²SCAN", "program": "The DFT code for the forces and phonopy 4.13 for the interpolation, with our own scripts for the force constants and sums", "known_error": "In our tests on crystals that r²SCAN makes magnetic metals, the highest optical frequency at Γ, without any longitudinal shift, was typically 4% from the measured one and at worst 19% (12 crystals), but it gave a stable ferromagnet (hcp Co) a large imaginary mode in two programs."}, "notes": ["The force constants are from frozen waves at 4 distinct wavevectors, on a superlattice that is at least 13 Å across. The softest waves were calculated again with more k-points.", "The electrons are smeared by 0.15 eV, which weakens any anomaly that comes from the Fermi surface.", "The sums over the modes are given whether or not the crystal survives to each temperature, and leave out anharmonicity, thermal expansion, the electrons' part and the spins' part.", "The k-points can move a metal's low modes far: in our tests a denser mesh raised one by half in one metal, and made a large imaginary one real in another.", "The spectrum is that of this magnetic state, and weak moments that the real metal lacks could hide an instability.", "An instability that the Fermi surface causes between the calculated wavevectors could be missed, as could a weak one to a uniform strain.", "The Debye temperature is that of a Debye spectrum with the same mean frequency, and can lie far from the usual one, which rests on the sound waves.", "The dispersion's lines are in the reciprocal axes of the conventional cell, and run from Γ up to the wave that doubles the primitive cell. A point with * is interpolated, which is least sure for the lowest branches, and can make a real mode imaginary.", "Wavevectors q are in the reciprocal axes of the conventional cell. After ≡ comes the shortest equivalent one.", "The remaining notes are on the crystal's structure and ground state.", "Without a U, r²SCAN can turn an insulating oxide or halide with moments into a metal.", "r²SCAN can give a metal moments that are too large, or that the real one lacks, and can choose the wrong order."], "caution": "Some of these results are doubtful; see the notes after them.", "structure": {"cell": {"a": 10.207, "c": 9.678}, "sites": [["Ag", "18f", 0.037, 0.246, 0.6445], ["Zr", "3a", 0, 0, 0], ["F", "18f", 0.0168, 0.2308, 0.3969], ["F", "18f", 0.0473, 0.182, 0.8832]], "relaxed_in": "r²SCAN", "starting_structure": "a calculated one from the Alexandria database"}, "values": {"has_imaginary_modes": null, "highest_frequency_cm-1": 579, "optical_frequencies_at_gamma_cm-1": [46, 54, 56, 56, 58, 58, 63, 63, 69, 69, 70, 77, 82, 82, 96, 96, 102, 108, 109, 109, 109, 123, 127, 127, 132, 152, 152, 156, 156, 164, 176, 193, 194, 194, 201, 201, 214, 214, 219, 219, 225, 237, 241, 284, 284, 322, 322, 361, 451, 463, 463, 463, 463, 579], "frequencies_at_zone_boundary_cm-1": {"q = (0, 0, 3/2) ≡ (0, 1, 1/2)": [16, 27, 36, 36, 48, 48, 54, 54, 57, 58, 66, 66, 74, 74, 74, 78, 88, 88, 97, 97, 101, 116, 125, 125, 127, 130, 130, 138, 138, 147, 160, 160, 166, 178, 178, 184, 196, 205, 205, 210, 214, 214, 218, 218, 222, 261, 294, 294, 325, 325, 360, 446, 446, 478, 479, 479, 575], "q = (0, 1/2, 1) ≡ (1/2, 1/2, 0)": [24, 36, 41, 43, 47, 48, 48, 58, 59, 61, 68, 69, 73, 75, 76, 82, 84, 95, 96, 99, 106, 108, 115, 115, 119, 128, 130, 138, 152, 153, 160, 160, 168, 176, 179, 187, 191, 202, 209, 210, 213, 214, 216, 222, 230, 251, 281, 289, 329, 343, 348, 446, 458, 458, 479, 479, 576], "q = (1/2, 0, 1/2)": [29, 34, 36, 41, 49, 50, 50, 55, 58, 61, 63, 72, 72, 75, 76, 81, 87, 91, 98, 101, 106, 113, 116, 122, 124, 125, 129, 135, 144, 147, 154, 155, 159, 181, 182, 192, 194, 198, 206, 213, 214, 215, 219, 228, 231, 244, 277, 287, 331, 339, 349, 452, 454, 463, 463, 479, 577]}, "dispersion_cm-1": {"(ζ, 0, 0)": {"ζ = 0": [0, 0, 0, 46, 54, 56, 56, 59, 59, 63, 63, 69, 69, 70, 77, 82, 82, 96, 96, 102, 108, 109, 109, 109, 123, 127, 127, 132, 152, 152, 156, 156, 164, 176, 193, 194, 194, 201, 201, 214, 214, 219, 219, 225, 237, 241, 284, 284, 322, 322, 361, 451, 463, 463, 463, 463, 579], "ζ = 3/4*": [30, 32, 35, 39, 48, 51, 52, 54, 62, 65, 67, 69, 71, 75, 79, 83, 88, 91, 96, 99, 102, 109, 113, 118, 119, 127, 131, 142, 152, 152, 159, 163, 167, 177, 182, 183, 188, 198, 207, 211, 213, 214, 217, 222, 229, 256, 285, 289, 328, 331, 356, 447, 451, 468, 475, 479, 576], "ζ = 3/2": [24, 36, 41, 43, 47, 48, 48, 58, 59, 61, 68, 69, 73, 75, 76, 82, 84, 95, 96, 99, 106, 108, 115, 115, 119, 128, 130, 138, 152, 153, 160, 160, 168, 176, 179, 187, 191, 202, 209, 210, 213, 214, 216, 222, 230, 251, 281, 289, 329, 343, 348, 446, 458, 458, 479, 479, 576]}, "(ζ, ζ, 0)": {"ζ = 0": [0, 0, 0, 46, 54, 56, 56, 59, 59, 63, 63, 69, 69, 70, 77, 82, 82, 96, 96, 102, 108, 109, 109, 109, 123, 127, 127, 132, 152, 152, 156, 156, 164, 176, 193, 194, 194, 201, 201, 214, 214, 219, 219, 225, 237, 241, 284, 284, 322, 322, 361, 451, 463, 463, 463, 463, 579], "ζ = 1/3*": [23, 28, 39, 43, 48, 49, 51, 56, 60, 66, 68, 70, 71, 73, 75, 81, 85, 91, 98, 99, 106, 111, 113, 117, 118, 122, 130, 137, 152, 156, 159, 163, 165, 178, 182, 185, 192, 202, 204, 211, 213, 215, 219, 226, 228, 247, 281, 285, 336, 339, 346, 447, 458, 459, 476, 476, 577], "ζ = 1/2": [24, 36, 41, 43, 47, 48, 48, 58, 59, 61, 68, 69, 73, 75, 76, 82, 84, 95, 96, 99, 106, 108, 115, 115, 119, 128, 130, 138, 152, 153, 160, 160, 168, 176, 179, 187, 191, 202, 209, 210, 213, 214, 216, 222, 230, 251, 281, 289, 329, 343, 348, 446, 458, 458, 479, 479, 576]}, "(0, 0, ζ)": {"ζ = 0": [0, 0, 0, 46, 54, 56, 56, 59, 59, 63, 63, 69, 69, 70, 77, 82, 82, 96, 96, 102, 108, 109, 109, 109, 123, 127, 127, 132, 152, 152, 156, 156, 164, 176, 193, 194, 194, 201, 201, 214, 214, 219, 219, 225, 237, 241, 284, 284, 322, 322, 361, 451, 463, 463, 463, 463, 579], "ζ = 3/4*": [29, 29, 39, 45, 47, 47, 57, 57, 59, 64, 64, 68, 74, 74, 81, 88, 88, 89, 101, 101, 107, 109, 114, 114, 119, 130, 130, 138, 144, 144, 156, 156, 168, 182, 185, 185, 186, 200, 200, 212, 212, 213, 220, 220, 234, 257, 288, 288, 324, 324, 361, 451, 451, 464, 475, 475, 577], "ζ = 3/2": [16, 27, 36, 36, 48, 48, 54, 54, 57, 58, 66, 66, 74, 74, 74, 78, 88, 88, 97, 97, 101, 116, 125, 125, 127, 130, 130, 138, 138, 147, 160, 160, 166, 178, 178, 184, 196, 205, 205, 210, 214, 214, 218, 218, 222, 261, 294, 294, 325, 325, 360, 446, 446, 478, 479, 479, 575]}}, "density_of_states": {"bin_width_cm-1": 40, "percent_of_modes": [5, 21, 17, 13, 11, 13, 2, 3, 5, 0, 0, 9, 0, 0, 2]}, "mean_frequency_cm-1": 179, "mean_frequency_by_element_cm-1": {"Ag": 99, "Zr": 223, "F": 215}, "debye_temperature_of_the_mean_frequency_K": 343, "widest_gap_cm-1": 96, "branch_groups": [{"branches": 33, "range_cm-1": [0, 169], "kinetic_energy_percent": {"Ag": 49, "F": 47}}, {"branches": 13, "range_cm-1": [176, 261], "kinetic_energy_percent": {"F": 86}}, {"branches": 2, "range_cm-1": [277, 294], "kinetic_energy_percent": {"F": 81, "Ag": 19}}, {"branches": 3, "range_cm-1": [322, 361], "kinetic_energy_percent": {"F": 84, "Ag": 16}}, {"branches": 5, "range_cm-1": [446, 479], "kinetic_energy_percent": {"F": 83, "Zr": 17}}, {"branches": 1, "range_cm-1": [575, 579], "kinetic_energy_percent": {"F": 100}}], "zero_point_energy_meV_per_atom": 33.3, "vibrational_free_energy_meV_per_atom": {"50 K": 32, "100 K": 27, "200 K": 4, "298 K": -28, "600 K": -171, "1000 K": -419}, "vibrational_entropy_J_per_K_mol_atoms": {"50 K": 6.0, "100 K": 14.7, "200 K": 27.6, "298 K": 36.4, "600 K": 53.0, "1000 K": 65.6}, "isochoric_heat_capacity_J_per_K_mol_atoms": {"50 K": 9.1, "100 K": 15.8, "200 K": 21.1, "298 K": 22.9, "600 K": 24.4, "1000 K": 24.7}, "isochoric_specific_heat_at_298_K_J_per_g_K": 0.45, "mean_on_site_force_constant_N_per_m": {"Ag": 92, "Zr": 411, "F": 72}, "rms_displacement_along_one_axis_at_298_K_Å": null, "rms_displacement_along_one_axis_at_0_K_Å": null, "rms_displacement_by_axis_at_298_K_Å": null}, "ground_state": {"method": "r²SCAN", "program": "dft", "energy_above_hull_meV_per_atom": 31, "magnetic_order": "ferromagnetic"}, "notes_on_the_results": {"notes": ["The zone's boundary is listed only where a wave doubles the cell. The softest mode there has 76% of its kinetic energy on F and 24% on Ag. F moves furthest.", "A mode at Γ or on the zone's boundary is too soft, beside the calculation's noise, to be sure of its frequency or that it's real, so the displacements are unsettled and may be far off, and the sums at 50 to 200 K are less sure than the rest.", "It's calculated as a metal, without LO–TO splitting, so if the real crystal has a gap, the top of each band of modes may be too low.", "The forces are those of its calculated ferromagnetic order at 0 K.", "The remaining notes are on the crystal's structure and ground state.", "The ground state's Fermi level lies about 0.3 eV below a gap of about 1.7 eV, with 2 holes between them for every 19 atoms."]}, "run_times": {"this_property": ["r²SCAN single point, 134 runs (spin-polarised): from 15 s (19 atoms, 160 k-points) to 7.4 min (38 atoms, 216 k-points) on 16 vCPUs, summing to 6.0 h.", "phonopy, phonon spectrum and thermal properties from given force constants (19 atoms): 2 s on 4 vCPUs (Intel Xeon).", "phonopy, phonon density of states from given force constants (19 atoms): 2 s on 4 vCPUs (Intel Xeon).", "phonopy, phonon dispersion from given force constants (19 atoms): 3 s on 4 vCPUs (Intel Xeon).", "Together these used 95 vCPU-hours."]}}